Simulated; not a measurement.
{"material": "amorphous SiO₂/largely crystalline HfO₂ with an oxide layer of 50% Dy and 50% Sr", "family": "dipole layers between amorphous silica and largely crystalline hafnia", "design": {"dopant": "Dy", "codopant": "Sr", "share": 50}, "added_cations_1e14_per_cm2": {"Dy": 3.63, "Sr": 3.63}, "method": "Learned potentials made this structure. NEP89 quenched the two films, and PET-MAD relaxed them, and then, with every mass set to 25 u, melted the middle of the stack at 5000 K, held it at 3200 K for 4.5 ps, cooled it to 1400 K in 9 ps and then to 100 K, and relaxed it. r²SCAN in our DFT code at 500 eV (PAW, Γ point, dipole correction) then relaxed it for up to 12 steps, towards 0.12 eV/Å. Atoms tagged 0 stayed where the potentials put them, and those tagged 2 moved as one body. The undoped stacks' and crystalline oxides' values were calculated beforehand in our DFT code, with the same PAW files. A threshold shift is the vacuum step of a blank, which is the same stack with a layer of HfO₂, less this stack's. The learned potential is poor for open 4f shells, so it melted Y in place of Dy, and only the DFT relaxation tells the two apart. There Dy is trivalent, with its 4f electrons held in the core, so their levels are left out of the gap.", "check_against_measurements": "This method missed its check: for six elements, differences between mean shifts were 0.32 V off, where 0.25 was allowed and predicting no change gives 0.44. That supports a large change's direction, and not its size. The other quantities are unchecked. Measured with Dy alone, in other stacks: about −0.25 V from a 1 nm cap, of which an unknown share reached the interface (Van Elshocht et al., Journal of Vacuum Science and Technology B 27, 209, 2009). Measured with Sr alone, in other stacks: the most negative of five caps of unknown dose (Kirsch et al., Applied Physics Letters, 2008), whose shifts were 0.25 to 0.6 V in size (Sivasubramani et al., VLSI Symposium 2007).", "limits": "There is no silicon channel, gate metal or fixed charge, and the layer was put at the interface by hand. The potentials have no explicit long-range electrostatics. PET-MAD's energies favour large dipoles more than r²SCAN's do, so it probably exaggerates differences between layers. The slab's free faces can set its gap. The melt's height is fixed by an assumed volume for each oxide, which the added thickness mostly repeats.", "note": "This is one small glass. Its step scatters from glass to glass by 0.6 to 1.2 V, depending on the layer, so only the mean of many is a prediction. A state's shares are as our DFT code divides it among the atoms, and another division would give other shares.", "caution": "Some of these results are doubtful; see the notes after them.", "zero_of_the_shifts": "The blank only adds HfO₂ to HfO₂, which should shift nothing, yet its vacuum step lies 0.26 ± 0.05 V from that of the stack with no layer, for an unknown cause. So the zero of these shifts is unsure by about that much, and those from the blank were mostly more negative than the measured ones.", "threshold_shift_of_all_cells_V": {"mean": -0.905, "standard_error": 0.085, "cells": 127, "mean_from_the_stack_with_no_layer": -0.65}, "r2SCAN": {"vacuum_step_hafnia_less_silica_eV": -0.021, "slab_gap_eV": 4.406, "highest_filled_state_shares": {"Si": 0.02, "O": 0.96, "Hf": 0.0, "Sr": 0.0, "Dy": 0.02}, "lowest_empty_state_shares": {"Si": 0.01, "O": 0.45, "Hf": 0.5, "Sr": 0.02, "Dy": 0.01}, "threshold_shift_V": -0.375, "largest_force_left_eV_per_angstrom": 0.084, "dopants": {"Dy": {"effective_coordination_number": 5.34, "oxygen_bond_angstrom": 2.255, "share_of_its_oxygens_on_Si": 0.74, "share_of_its_oxygens_on_Hf": 0.32}, "Sr": {"effective_coordination_number": 4.86, "oxygen_bond_angstrom": 2.549, "share_of_its_oxygens_on_Si": 0.71, "share_of_its_oxygens_on_Hf": 0.35}}, "Si_O_Si_bridges": 38, "oxygens_on_one_Si": 20, "O_O_bonds": 0}, "structure_from_the_learned_potentials": {"cell_angstrom": [10.5, 10.5, 30.0], "elements": "Si O O Si Si Si Si O O Si Si O Si O O O O O O Si O O Si O O O O Si O Si O Si O O O O O O Si O O O Si O Si O Si Si O Si O Si Si O O Si O O O O O O O Si O Si O O O O O O O O O O Hf O O O O O O Hf Hf O Hf Hf Hf Hf O Hf O O Hf Hf Hf O O O O O O Hf Hf O O O O O O O Hf O O Hf O O O O O Hf O Hf O O O O O O O Hf O Hf O Hf Hf O O O Hf O Hf Hf Sr Dy O Dy Dy Sr Dy Sr O O O O O Sr O O O O", "tags": "111001111100101010001101100110101000101010111000011100101001101101110101111211211211111112111211211121221121112122111221211122121221121121112211111111111111111111", "positions_angstrom": [[1.377, 9.73, 16.505], [3.699, 7.717, 11.195], [1.996, 5.442, 10.901], [3.596, 3.694, 6.542], [5.059, 10.08, 8.362], [3.512, 3.446, 16.197], [2.752, 4.382, 11.896], [1.858, 8.931, 15.188], [9.744, 6.938, 15.485], [3.412, 9.365, 10.949], [6.963, 6.134, 8.129], [6.933, 4.547, 8.42], [0.578, 10.166, 10.948], [4.485, 0.013, 5.151], [4.309, 2.561, 15.119], [4.47, 0.942, 7.666], [1.965, 6.355, 14.681], [0.477, 1.61, 7.809], [4.698, 9.013, 7.214], [1.615, 8.083, 7.001], [3.979, 5.354, 12.458], [10.415, 5.98, 9.225], [4.222, 6.594, 6.495], [10.217, 4.195, 11.054], [7.834, 3.298, 10.9], [10.227, 4.294, 7.151], [6.672, 10.283, 8.528], [7.519, 9.509, 13.049], [4.696, 5.392, 9.954], [5.058, 1.201, 6.148], [8.905, 4.28, 13.241], [3.952, 9.093, 5.75], [10.07, 10.434, 9.66], [4.401, 7.62, 5.214], [2.312, 8.982, 5.792], [0.42, 6.954, 6.928], [9.824, 3.835, 16.33], [8.428, 6.353, 7.427], [4.423, 3.787, 9.629], [5.656, 6.439, 7.237], [1.985, 9.638, 10.273], [4.059, 3.789, 8.089], [8.301, 7.622, 15.366], [3.48, 3.308, 10.882], [7.219, 3.222, 9.417], [4.502, 2.638, 5.698], [7.608, 0.792, 7.629], [0.862, 3.185, 7.626], [8.03, 2.126, 8.501], [7.269, 7.291, 11.011], [3.501, 10.006, 12.402], [0.767, 4.88, 10.027], [9.959, 5.845, 7.667], [2.048, 3.235, 6.526], [0.135, 9.076, 12.028], [10.395, 0.1, 8.063], [6.932, 7.131, 9.439], [1.39, 3.783, 9.053], [3.802, 5.15, 5.894], [4.515, 9.76, 9.828], [1.839, 0.762, 16.274], [8.996, 0.065, 7.2], [8.426, 6.235, 11.373], [4.513, 6.342, 11.24], [0.916, 9.347, 7.802], [9.467, 5.25, 12.088], [5.676, 2.791, 9.785], [8.235, 0.44, 12.946], [6.688, 1.162, 6.313], [5.99, 6.652, 11.871], [2.917, 7.122, 7.41], [8.422, 8.283, 13.84], [6.291, 3.801, 20.121], [1.48, 3.53, 20.164], [6.473, 3.37, 17.441], [6.755, 0.273, 24.849], [7.846, 4.447, 16.315], [10.485, 2.052, 14.365], [8.685, 6.05, 23.208], [10.232, 5.563, 20.029], [4.579, 7.912, 16.263], [9.949, 4.009, 22.467], [4.089, 4.955, 16.653], [7.706, 2.746, 19.049], [10.384, 7.318, 19.085], [9.194, 7.564, 21.068], [2.811, 9.16, 19.677], [5.12, 6.802, 20.384], [0.191, 2.38, 21.506], [5.283, 5.85, 23.718], [1.077, 8.336, 20.355], [5.622, 2.336, 21.769], [6.604, 9.747, 18.226], [3.595, 9.441, 23.676], [5.788, 10.03, 20.099], [10.329, 5.955, 21.993], [7.622, 7.628, 22.502], [3.529, 7.663, 21.269], [8.549, 4.499, 18.296], [1.703, 8.715, 17.795], [6.667, 4.851, 24.692], [6.479, 1.376, 19.889], [0.387, 7.551, 22.972], [5.515, 9.892, 23.658], [2.512, 1.851, 19.102], [6.536, 8.356, 20.86], [7.429, 2.716, 22.759], [6.19, 6.122, 21.944], [3.86, 5.213, 20.005], [3.996, 10.188, 21.044], [2.007, 2.513, 22.593], [9.406, 9.977, 19.839], [2.759, 0.585, 22.421], [6.081, 7.92, 23.828], [8.753, 7.83, 18.189], [6.129, 7.868, 17.37], [4.604, 8.345, 19.036], [6.4, 0.305, 22.041], [4.641, 4.137, 22.695], [3.91, 2.477, 20.564], [3.528, 6.581, 24.22], [2.919, 4.114, 21.604], [1.921, 3.66, 13.006], [8.664, 9.874, 18.041], [8.564, 9.307, 23.12], [9.908, 0.841, 22.563], [0.818, 2.349, 18.066], [8.92, 2.437, 24.798], [9.46, 2.745, 19.972], [1.856, 5.676, 22.186], [4.475, 1.327, 23.245], [0.049, 4.195, 18.535], [0.135, 6.068, 12.779], [8.197, 0.966, 23.679], [8.544, 1.431, 17.417], [10.198, 9.338, 21.758], [8.321, 4.093, 23.893], [0.923, 5.953, 17.874], [1.55, 0.731, 20.591], [5.906, 6.172, 18.518], [2.478, 7.709, 22.976], [1.474, 9.64, 22.724], [5.015, 4.286, 18.576], [10.461, 1.769, 16.31], [4.254, 8.267, 13.887], [9.452, 2.104, 12.361], [6.152, 9.663, 13.87], [0.592, 4.623, 14.556], [2.64, 6.754, 16.576], [6.316, 1.169, 15.662], [0.392, 7.92, 13.787], [6.417, 4.025, 12.857], [3.725, 2.854, 17.774], [7.215, 6.418, 15.819], [0.736, 1.106, 11.689], [3.43, 0.198, 18.589], [7.639, 8.861, 16.204], [2.355, 1.326, 13.699], [7.219, 3.26, 14.935], [10.241, 10.064, 16.627], [7.409, 8.791, 11.544], [1.941, 3.55, 15.893]]}, "structure_after_r2SCAN": {"cell_angstrom": [10.5, 10.5, 30.0], "elements": "Si O O Si Si Si Si O O Si Si O Si O O O O O O Si O O Si O O O O Si O Si O Si O O O O O O Si O O O Si O Si O Si Si O Si O Si Si O O Si O O O O O O O Si O Si O O O O O O O O O O Hf O O O O O O Hf Hf O Hf Hf Hf Hf O Hf O O Hf Hf Hf O O O O O O Hf Hf O O O O O O O Hf O O Hf O O O O O Hf O Hf O O O O O O O Hf O Hf O Hf Hf O O O Hf O Hf Hf Sr Dy O Dy Dy Sr Dy Sr O O O O O Sr O O O O", "tags": "111001111100101010001101100110101000101010111000011100101001101101110101111211211211111112111211211121221121112122111221211122121221121121112211111111111111111111", "positions_angstrom": [[1.358, 9.771, 16.469], [3.674, 7.728, 11.151], [2.005, 5.458, 10.874], [3.596, 3.694, 6.542], [5.059, 10.08, 8.362], [3.487, 3.504, 16.173], [2.753, 4.411, 11.887], [1.842, 8.936, 15.176], [9.685, 6.946, 15.437], [3.389, 9.38, 10.932], [6.963, 6.134, 8.129], [6.933, 4.547, 8.42], [0.57, 10.204, 10.941], [4.485, 0.013, 5.151], [4.286, 2.619, 15.089], [4.47, 0.942, 7.666], [1.942, 6.391, 14.636], [0.477, 1.61, 7.809], [4.698, 9.013, 7.214], [1.615, 8.083, 7.001], [3.98, 5.384, 12.446], [10.419, 5.986, 9.217], [4.222, 6.594, 6.495], [10.21, 4.227, 11.047], [7.827, 3.323, 10.896], [10.227, 4.294, 7.151], [6.672, 10.283, 8.528], [7.497, 9.553, 13.016], [4.72, 5.392, 9.955], [5.058, 1.201, 6.148], [8.904, 4.335, 13.228], [3.952, 9.093, 5.75], [10.059, 10.445, 9.651], [4.401, 7.62, 5.214], [2.312, 8.982, 5.792], [0.42, 6.954, 6.928], [9.813, 3.88, 16.298], [8.428, 6.353, 7.427], [4.433, 3.789, 9.628], [5.656, 6.439, 7.237], [1.97, 9.676, 10.25], [4.059, 3.789, 8.089], [8.248, 7.653, 15.326], [3.491, 3.328, 10.888], [7.218, 3.222, 9.416], [4.502, 2.638, 5.698], [7.608, 0.792, 7.629], [0.862, 3.185, 7.626], [8.03, 2.126, 8.501], [7.258, 7.332, 10.992], [3.466, 10.016, 12.387], [0.768, 4.888, 10.022], [9.959, 5.845, 7.667], [2.048, 3.235, 6.526], [0.127, 9.121, 12.022], [10.395, 0.1, 8.063], [6.917, 7.148, 9.421], [1.39, 3.783, 9.053], [3.802, 5.15, 5.894], [4.506, 9.775, 9.824], [1.811, 0.801, 16.203], [8.996, 0.065, 7.2], [8.407, 6.27, 11.349], [4.511, 6.367, 11.223], [0.916, 9.347, 7.802], [9.458, 5.298, 12.07], [5.677, 2.781, 9.768], [8.222, 0.48, 12.928], [6.688, 1.162, 6.313], [5.977, 6.708, 11.855], [2.917, 7.122, 7.41], [8.393, 8.329, 13.807], [6.282, 3.871, 20.082], [1.46, 3.601, 20.135], [6.46, 3.443, 17.41], [6.738, 0.335, 24.817], [7.845, 4.504, 16.281], [10.469, 2.106, 14.337], [8.668, 6.111, 23.176], [10.194, 5.615, 20.005], [4.548, 7.961, 16.237], [9.932, 4.071, 22.435], [4.048, 5.016, 16.619], [7.689, 2.806, 19.011], [10.337, 7.37, 19.073], [9.172, 7.623, 21.043], [2.789, 9.211, 19.632], [5.101, 6.873, 20.356], [0.172, 2.443, 21.478], [5.265, 5.912, 23.686], [1.055, 8.387, 20.318], [5.605, 2.412, 21.742], [6.593, 9.81, 18.206], [3.578, 9.503, 23.644], [5.776, 10.103, 20.081], [10.312, 6.012, 21.968], [7.604, 7.69, 22.47], [3.517, 7.736, 21.24], [8.534, 4.556, 18.258], [1.683, 8.767, 17.758], [6.65, 4.913, 24.66], [6.455, 1.449, 19.862], [0.37, 7.612, 22.94], [5.498, 9.954, 23.626], [2.488, 1.919, 19.089], [6.509, 8.419, 20.835], [7.412, 2.778, 22.727], [6.166, 6.184, 21.907], [3.852, 5.272, 19.991], [3.969, 10.261, 20.989], [1.99, 2.574, 22.561], [9.392, 10.023, 19.789], [2.742, 0.646, 22.389], [6.063, 7.982, 23.796], [8.723, 7.882, 18.146], [6.088, 7.936, 17.352], [4.591, 8.418, 19.0], [6.383, 0.367, 22.009], [4.624, 4.198, 22.663], [3.893, 2.542, 20.535], [3.511, 6.643, 24.188], [2.901, 4.18, 21.582], [1.905, 3.7, 12.988], [8.644, 9.925, 17.999], [8.546, 9.369, 23.088], [9.89, 0.903, 22.532], [0.806, 2.404, 18.033], [8.902, 2.498, 24.766], [9.44, 2.804, 19.94], [1.838, 5.737, 22.154], [4.458, 1.389, 23.213], [0.034, 4.257, 18.516], [0.138, 6.12, 12.735], [8.18, 1.027, 23.647], [8.522, 1.48, 17.378], [10.186, 9.402, 21.739], [8.304, 4.154, 23.861], [0.903, 6.019, 17.857], [1.516, 0.808, 20.573], [5.871, 6.235, 18.483], [2.461, 7.77, 22.944], [1.456, 9.701, 22.692], [4.997, 4.351, 18.554], [10.444, 1.82, 16.287], [4.23, 8.286, 13.867], [9.446, 2.141, 12.372], [6.121, 9.705, 13.82], [0.568, 4.665, 14.53], [2.598, 6.808, 16.544], [6.29, 1.222, 15.65], [0.362, 7.953, 13.785], [6.405, 4.041, 12.856], [3.708, 2.91, 17.742], [7.156, 6.456, 15.759], [0.722, 1.154, 11.657], [3.359, 0.257, 18.539], [7.608, 8.902, 16.165], [2.343, 1.372, 13.684], [7.224, 3.297, 14.914], [10.224, 10.097, 16.588], [7.4, 8.838, 11.508], [1.917, 3.586, 15.859]]}, "notes_on_the_results": {"known_limit": "Where our DFT code holds a lanthanide's 4f shell in the core, it uses pslibrary's PAW files with an added f projector. That projector was set by agreement with VASP, so a repeat in VASP isn't wholly independent. "}, "run_times": ["melt and quench of 2 cells with the learned potential PET-MAD, 64 runs (162 atoms): 2,756 to 5,917 s each on 4 vCPUs (AMD EPYC, Intel Xeon).", "r²SCAN relaxation in our DFT code, 128 runs (162 atoms): 117 to 657 s each on 16 vCPUs (AMD EPYC, Intel Xeon).", "HSE06 single point in our DFT code, 3 runs (162 atoms): 577 to 1,061 s each on 16 vCPUs (AMD EPYC, Intel Xeon)."]}